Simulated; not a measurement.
{"formula": "ZrW4Mo5", "space_group": "P4/mmm", "property": "electric field gradients and quadrupole couplings", "method": {"name": "r²SCAN", "program": "dft", "known_error": "In our tests on 74 crystals, 83 quadrupole couplings of various elements lay typically 10% from the measured ones, and within 25% four times in five, though small ones can be far off."}, "notes": ["The gradients are for atoms at rest. Vzz is the tensor's principal value of largest size. A coupling is the size of eQVzz/h, for the isotope's tabulated quadrupole moment Q (Stone, IAEA, INDC(NDS)-0833, 2021). A site's number counts its element's sites in the structure's order.", "Spin–orbit coupling is left out, which can move the gradients at and beside W. In our tests it moved some heavy elements' by next to nothing, and Bi's in Bi₂Se₃ by over half.", "We haven't compared a gradient at W1 and W2 with measurement, so the known error doesn't cover it."], "caution": "Some of these results are doubtful; see the notes after them.", "structure": {"cell": {"a": 3.176, "c": 16.137}, "sites": [["Zr", "1a", 0, 0, 0], ["W", "2g", 0, 0, 0.2053], ["W", "2g", 0, 0, 0.4019], ["Mo", "1d", 0.5, 0.5, 0.5], ["Mo", "2h", 0.5, 0.5, 0.112], ["Mo", "2h", 0.5, 0.5, 0.3056]], "relaxed_in": "r²SCAN", "starting_structure": "a calculated one from the Alexandria database"}, "values": {"sites": {"Zr": {"Vzz_1e21_V_per_m2": null}, "W1": {"Vzz_1e21_V_per_m2": -3.43, "asymmetry": 0.0}, "W2": {"Vzz_1e21_V_per_m2": 1.1, "asymmetry": 0.0}, "Mo1": {"Vzz_1e21_V_per_m2": -0.61, "asymmetry": 0.0, "Vzz_axis": "along c", "isotope": "95Mo", "quadrupole_coupling_size_MHz": 0.326, "highest_NQR_line_MHz": 0.098}, "Mo2": {"Vzz_1e21_V_per_m2": 4.49, "asymmetry": 0.0, "Vzz_axis": "along c", "isotope": "95Mo", "quadrupole_coupling_size_MHz": 2.39, "highest_NQR_line_MHz": 0.716}, "Mo3": {"Vzz_1e21_V_per_m2": -1.15, "asymmetry": 0.0, "Vzz_axis": "along c", "isotope": "95Mo", "quadrupole_coupling_size_MHz": 0.614, "highest_NQR_line_MHz": 0.184}}}, "ground_state": {"method": "r²SCAN", "program": "dft", "energy_above_hull_meV_per_atom": 31, "magnetic_order": "none"}, "notes_on_the_results": {"notes": ["In 10²¹ V/m², Vzz comes out as −0.44 (asymmetry 0.00) at Zr. That isn't given as a value, since it changes much with the k-points.", "At Mo1, a coarser mesh of k-points changes the gradient by 6%.", "By Löwdin's projections, Mo1's d orbitals hold 5.30 electrons, and dxy + dx²−y² − (dxz + dyz)/2 − dz² is +0.02, with z along the axis of Vzz; Mo2's d orbitals hold 5.40 electrons, and dxy + dx²−y² − (dxz + dyz)/2 − dz² is 0.00, with z along the axis of Vzz; Mo3's d orbitals hold 5.30 electrons, and dxy + dx²−y² − (dxz + dyz)/2 − dz² is 0.00, with z along the axis of Vzz. These counts move charge from anions to cations, so they compare only between sites with like neighbours, and to about 0.03 electron. A positive imbalance makes Vzz more positive, but uneven p orbitals, which aren't counted, often outweigh it.", "At W1 and W2, a coarser mesh of k-points may change the gradient by up to a quarter, or by 0.04 × 10²¹ V/m² where it is small."]}, "run_times": {"this_property": ["r²SCAN single point with electric field gradients (10 atoms, 2,592 k-points): 13 s on 16 vCPUs (AMD EPYC).", "r²SCAN single point with electric field gradients (10 atoms, 1,176 k-points): 30 s on 4 vCPUs (AMD EPYC).", "r²SCAN single point (10 atoms, 512 k-points): 26 s on 4 vCPUs (AMD EPYC).", "Together these used 7.2 vCPU-minutes."]}}